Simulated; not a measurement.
{"material": "amorphous Al₇₁Mg₂₉ oxide", "family": "silicate glasses and oxynitrides", "design": {"base": "Al", "second": "Mg", "second_percent": 29, "third": null, "third_percent": 0, "fourth": null, "fourth_percent": 0, "nitrogen": 0}, "nominal_atomic_percent": {"Al": 30.15, "Mg": 12.31, "O": 57.54}, "method": "The learned potential PET-MAD-S 1.6 cooled 6 melts of about 99 atoms (starting temperature 3100 to 3300 K) at 69 to 72 K/ps, with its pressure corrected to DFT's, to 45% of their starting temperature, and then to 300 K in a few ps. r²SCAN+rVV10 then relaxed each glass's atoms and volume at 0 K. Springs kept the hot anions from pairing. So fast a quench leaves more disorder than a real glass has, and the composition may really crystallise or unmix. VASP then calculated the cells in r²SCAN+rVV10 at one k-point, without spin. A cell counts as relaxed if no force is over 0.15 eV/Å. A learned potential proposes how the ions follow a strain or a field, and directions in which it slides are pinned. That can leave one cell's modulus a fifth too high. The moduli are Voigt's averages, an upper bound. Neighbours are counted within 1.32 times the cation's usual distance to its three nearest anions, and their means are over the cations. The mean bond length averages each kind of bond's median. The formation energy is from the elements' crystals and molecules, whose runs had their own cutoff and k-meshes, with no correction. The electrons' responses are plain r²SCAN's. The spectrum is of independent electrons on a finer mesh, with the empty bands raised by HSE06's shift. Tauc's line is fitted where α is 30,000 to 200,000 per cm, and no gap is given where it ends well below the cells' lowest transitions. The index is at 633 nm, from ε∞ in a finite field, with that spectrum's dispersion.", "check_against_measurements": {"summary": "Against measurements on dense films and bulk glasses of oxides and oxynitrides, this method's mean error, and its root-mean-square error in a change, were: density 1% low and 5% (45 cases); Young's modulus 18% low and 21% (29 cases); index 1% high and 3% (34 cases); dielectric constant κ 3% low and 37% (76 cases); Tauc gap 13% low and 23% (31 cases, and 1 with no value). Over amorphous materials of all sorts, they were 1% high and 2% for 50 bond lengths, and 1% high and 13% for 53 coordination numbers. No formation energy or thermal conductivity was compared.", "properties": {"density": {"bar": "met", "least_change_taken_as_resolved": "12%"}, "Young's modulus": {"bar": "missed, with an error in a change of 21% (23% among films), against a bar of 11% and 64% for predicting no change", "least_change_taken_as_resolved": "26%"}, "refractive index": {"bar": "missed, with an error in a change of 4.1% among films, against a bar of 3.5% and 19% for predicting no change", "least_change_taken_as_resolved": "7%"}, "dielectric constant κ": {"bar": "missed, with an error in a change of 37% (45% among films), against a bar of 15% and 90% for predicting no change", "least_change_taken_as_resolved": "45%"}, "Tauc gap": {"bar": "missed, with an error in a change of 23%, against a bar of 9% and 39% for predicting no change", "least_change_taken_as_resolved": "26%"}, "mean bond length": {"bar": "missed, with an error in a change of 2.7% among films, against a bar of 2% and 22% for predicting no change", "least_change_taken_as_resolved": "4%"}, "mean coordination number": {"bar": "missed, with an error in a change of 13% (15% among films), against a bar of 10% and 69% for predicting no change", "least_change_taken_as_resolved": "17%"}}}, "density_g_per_cm3": {"mean": 3.106, "standard_error": 0.038, "cells": 6}, "youngs_modulus_gpa": {"mean": 150.115, "standard_error": 3.025, "cells": 6}, "refractive_index": {"mean": 1.665, "standard_error": 0.005, "cells": 4}, "static_dielectric_constant": {"mean": 8.802, "standard_error": 0.301, "cells": 4}, "tauc_gap_ev": {"mean": 5.047, "standard_error": 0.066, "cells": 4}, "mean_coordination": {"mean": 4.609, "standard_error": 0.066, "cells": 6}, "mean_bond_length_angstrom": {"mean": 1.871, "standard_error": 0.005, "cells": 6}, "formation_energy_ev_per_atom": {"mean": -3.157, "standard_error": 0.007, "cells": 6}, "reuss_lower_bound_on_youngs_modulus_gpa": 139.133, "neighbours": {"Al": {"O": {"number": 4.467, "median_distance_angstrom": 1.796}}, "Mg": {"O": {"number": 4.959, "median_distance_angstrom": 2.036}}, "O": {"Al": {"number": 2.344, "median_distance_angstrom": 1.796}, "Mg": {"number": 1.055, "median_distance_angstrom": 2.036}}}, "spectrum": {"note": "Near and below the gap it includes the defect states that so fast a quench leaves.", "photon_energy_ev": [4.0, 4.5, 5.0, 5.5, 6.0, 6.5, 7.0, 7.5, 8.0], "epsilon_2": [0.0, 0.0, 0.012, 0.056, 0.15, 0.335, 0.503, 0.721, 0.877]}, "notes_on_the_results": {"remarks": ["HSE06's highest filled and lowest empty levels at Γ, which may be a defect's, lie 5.02, 5.22, 5.02, 4.95 eV apart in the cells. It puts the six levels on each side of the gap 1.11 eV further apart, on average, than r²SCAN does.", "Tauc's line is fitted to the cells' mean r²SCAN spectrum of independent electrons, raised by that much, where α is 30,000 to 200,000 cm⁻¹. α first reaches 10,000 cm⁻¹ at 5.60 eV and 100,000 cm⁻¹ at 7.05 eV.", "The cells' own indices are 1.653, 1.669, 1.663, 1.677, and those cells' mean density is 3.064 g/cm³."]}, "run_times": ["melt and quench on the learned potential PET-MAD-S 1.6 (with VASP's single points, to correct its pressure), 6 runs (99 to 101 atoms): 4,932 to 6,639 s each on 4 vCPUs (AMD EPYC, Intel Xeon).", "r²SCAN+rVV10 relaxation in VASP, 6 runs (99 to 101 atoms): 154 to 302 s each on 16 vCPUs (AMD EPYC, Intel Xeon).", "r²SCAN response to a field in VASP, 4 runs (99 to 101 atoms): 355 to 683 s each on 16 vCPUs (AMD EPYC, Intel Xeon).", "r²SCAN+rVV10 force constants in VASP, 4 runs (99 to 101 atoms): 404 to 866 s each on 16 vCPUs (AMD EPYC).", "r²SCAN+rVV10 elastic constants in VASP, 6 runs (99 to 101 atoms): 502 to 1,217 s each on 16 vCPUs (AMD EPYC).", "HSE06 levels in VASP, 4 runs (99 to 101 atoms): 83 to 135 s each on 16 vCPUs (AMD EPYC, Intel Xeon).", "r²SCAN optical spectrum in VASP, 4 runs (99 to 101 atoms): 319 to 398 s each on 16 vCPUs (AMD EPYC)."]}